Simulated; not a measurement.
{"formula": "CoMn2O6", "space_group": "Cmce", "property": "band gap and magnetic moments under pressure", "method": {"name": "r²SCAN+U+rVV10 (U = 2.3 eV on Co and 1.7 eV on Mn), from cells of slightly less and more volume with the shape and atoms relaxed, at 0 K", "program": "dft", "known_error": "In our tests of r²SCAN on nine mostly stiff crystals without moments, the gap's dE/d ln V was on average 1.0 eV from the measured one and its dE/dP 7 meV per GPa, though a soft crystal's error per GPa can be many times that, and those tests say nothing of a magnet's slopes."}, "notes": ["Its molecules, chains or layers are only weakly bound to one another, so the modulus, and any slope per GPa, is rough.", "The remaining notes are on the crystal's structure and ground state.", "In our tests on oxides, the gap in r²SCAN with a U missed measured ones by 0.5 eV on average, and was about as often too wide as too narrow.", "r²SCAN+U+rVV10 can choose the wrong magnetic order, or give one to a crystal that really has none."], "caution": "Some of these results are doubtful; see the notes after them.", "structure": {"cell": {"a": 8.548, "b": 4.914, "c": 8.943}, "sites": [["Co", "4a", 0, 0, 0], ["Mn", "8d", 0.3334, 0, 0], ["O", "8f", 0, 0.1693, 0.3946], ["O", "16g", 0.1655, 0.1649, 0.1057]], "relaxed_in": "r²SCAN+U+rVV10 (U = 2.3 eV on Co and 1.7 eV on Mn)", "starting_structure": "a calculated one from the Alexandria database"}, "values": {"gap_slope_with_pressure_meV_per_GPa": -68.7, "gap_slope_with_log_volume_eV": 2.89, "least_direct_gap_slope_with_log_volume_eV": 2.04, "log_moment_slope_with_log_volume": 0.14, "hydrostatic_bulk_modulus_GPa": 42.1}, "ground_state": {"method": "r²SCAN+U+rVV10", "program": "dft", "energy_above_hull_meV_per_atom": 126, "band_gap_eV": 1.56, "magnetic_order": "ferromagnetic"}, "notes_on_the_results": {"notes": ["With 2% less and more volume (steps of 0.02 in ln V), and the shape and atoms relaxed, in the same magnetic order, the pressure changes by +0.96 and −0.73 GPa, which is a bulk modulus of 42.1 GPa. Each 1% of volume changes a by 0.03%, b by 0.08% and c by 0.88%.", "The r²SCAN+U+rVV10 gap changes by −60 meV when squeezed and by +56 meV when stretched, so dE/d ln V is 2.89 eV and dE/dP is −68.7 meV per GPa.", "The least direct gap changes by −42 meV when squeezed and by +39 meV when stretched, so its dE/d ln V is 2.04 eV and its dE/dP is −48.4 meV per GPa.", "The integral of the spin density's size, which is 0.89 μB per atom, changes by −0.28% when squeezed and by +0.28% when stretched, so d ln m/d ln V is 0.14. The net moment doesn't change.", "In this method a strain lowers the structure's energy, so it is mechanically unstable, and these results are for it with its symmetry kept.", "The remaining notes are on the crystal's structure and ground state.", "Another structure of this formula, one from the Materials Project in space group C2/m, lies 5 meV per atom below the crystal."]}, "run_times": {"this_property": ["r²SCAN+U+rVV10 relaxation in a fixed cell, 6 runs (18 atoms, 240 k-points, spin-polarised): from 12 s (2 steps) to 2.6 min (3 steps) on 16 vCPUs, summing to 5.1 min.", "r²SCAN+U+rVV10 single point with band energies, 3 runs (18 atoms, 240 k-points, bands at 47 k-points, spin-polarised): 30 to 42 s each on 16 vCPUs (Intel Xeon), summing to 1.7 min.", "Together these used 1.8 vCPU-hours."]}}